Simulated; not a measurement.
{"step": "CF3C(O)CC(CF3)O* → CF2C(O)CC(CF3)O* + F*", "face": "θ-CuAl₂(101)", "about": "Part of a network of reactions for the thermal atomic layer deposition of CuAl2 on itself. The slab was cut from the crystal at rev-vdW-DF2's lattice (a = 6.044, c = 4.870 Å), and is 6.3 Å thick, with its lowest 42% of atoms held and Al and Cu outermost. In rev-vdW-DF2 its surface energy is 20% above that of the lowest face that was tried, (001), at chemical potentials midway between those of the film's equilibria with its two neighbouring solids. In rev-vdW-DF2's tests of this slab with Cl, CO and an adatom, a finer k-mesh than the energies' moved an energy of adsorption by up to 0.03 eV (2.5%), a wider cell (where the site was the same) by 0.01 eV (1.1%), and more held layers by 0.11 eV (10.4%), where the percentages are of those energies' mean size. By rev-vdW-DF2's static energies this ending would take up more Al even at the film's Al-poor limit, so a lone fragment here binds to a face that would probably be partly covered. The film is taken to be this form of the crystal, though it may grow in another, or be amorphous.", "method": "Plane-wave PAW DFT in our DFT code. rev-vdW-DF2 made the structures and vibrations, from starts that learned potentials proposed, and r²SCAN+rVV10, optB88-vdW and RPBE are single points on those structures. optB88-vdW is close kin to rev-vdW-DF2, so their agreement shows little, and RPBE has no dispersion, so it binds large fragments too weakly. A star marks what is adsorbed. Each fragment is alone in its cell on a clean face, where a film that grows is crowded and rough. Energies are electronic, with no zero-point energy unless they say so. The slab is Al64Cu32, with its lowest 40 atoms held, in a cell of 1.88 nm² by 25 Å, with a dipole correction. Its k-mesh is 2×2 shifted for structures and 2×2 shifted for energies, which are extrapolated from a Gaussian smearing of 0.2 eV. Each energy had a search for lower electronic states. rev-vdW-DF2's also tested for a magnet, and the other methods have spin only where it found one. Wavenumbers are with the slab held still, so by the reduced mass the stretch of a bond to one of its atoms is too low, by up to about half where that atom is much the lighter. Reactants and products are each at their lowest found, and apart, from runs that aren't among those timed here. Atoms count as bonded within 1.22 times the sum of their covalent radii plus 0.1 Å, and hollows of different stacking aren't told apart.", "search": "The learned potential PET-MAD began 18 scans and 40 guesses with the bonds half made, and refined the lowest, which it also tried at 24 other places. Another learned potential climbed from 32 copies of the lowest tops. DFT tried 4 of the lowest paths, and a lower one may exist. Moves between sites and conformers are taken to be faster than the step. One calculator jumped between all these structures, which is the likely cause of any warning on its trajectory's energy.", "known_errors": ["Against 15 barriers of small molecules on Ru, Rh, Ir and NiAl, derived from measurements (three are those of functionals that match molecular beams, one of them RPBE), the mean absolute error was 0.41 eV (46% of the mean size) in rev-vdW-DF2, 0.50 (55%) in r²SCAN+rVV10, 0.35 (39%) in optB88-vdW and 0.16 (18%) in RPBE. On average rev-vdW-DF2 put the 7 from the gas 0.56 eV (77%) too low, the 5 splittings on the surface 0.29 eV (31%) too low and the 3 recombinations 0.28 eV (22%) too high. In rev-vdW-DF2, 29 differences between them of over 0.2 eV (0.87 on average) were 58% off, and 86% had the right sign. So rev-vdW-DF2 missed our pass mark (0.2 eV and 25%, with differences under 50% off and 85% right in sign). RPBE met it. Trends between faces are barely tested. No measured case had a halogen, a precursor or a large ligand, or was on Mo or a silicide.", "A random 162 steps were searched again on PET-MAD alone, about three times as hard and from another seed. In rev-vdW-DF2 its top was over 0.1 eV lower (about 14% of a typical barrier) in 24, and that much higher in 11. Only 10 of the lower ones were converged saddles that lead to the products, and those were at most 0.5 eV lower.", "As a test of the program alone, VASP made r²SCAN+rVV10 single points on the same structures for 1099 steps of smaller fragments without spin. Its barriers differed from our DFT code's by a mean 0.004 eV (0.6% of their mean size), and by at most 0.03."], "outcome": "The top is a saddle that was converged on DFT's forces, with a negative curvature along its mode. DFT relaxations from its two sides gave the structures before and after it. Those could stop at 0.05 eV/Å, so either may be a shelf and no true minimum.", "top_above_the_reactants_eV": {"rev-vdW-DF2": 0.22, "r²SCAN+rVV10": 0.26, "optB88-vdW": 0.2, "RPBE": 0.35, "range": "0.15 eV, 58% of their mean size (0.06 eV without RPBE)"}, "reaction_energy_eV": {"rev-vdW-DF2": -1.38, "r²SCAN+rVV10": -1.33, "optB88-vdW": -1.4, "RPBE": -1.83, "range": "0.50 eV, 34% of their mean size (0.07 eV without RPBE)", "signs": "agree"}, "rates": {"about": "By transition-state theory, at kT/h over the highest in free energy of the top and the two sides, with no tunnelling, diffusion or count of equivalent paths. Where two fragments meet, a constant is per site, and is to be multiplied by both coverages. The adsorbate's atoms vibrate harmonically on a rigid slab, with imaginary modes and those under 50 cm⁻¹ raised to that, which understates the entropy of what is loosely bound.", "°C": [200, 300, 400], "forward": {"rev-vdW-DF2_zero_point_change_to_the_top_eV": -0.05, "rev-vdW-DF2_prefactor_over_the_top_at_300_°C_per_s": "3.0e+12", "log10_rate_constant_per_s": {"rev-vdW-DF2": [10.5, 10.9, 11.2], "r²SCAN+rVV10": [10.2, 10.6, 10.9], "optB88-vdW": [10.7, 11.1, 11.3], "RPBE": [9.2, 9.8, 10.2], "range": [1.5, 1.3, 1.1], "range_without_RPBE": [0.5, 0.5, 0.4]}}, "backward": {"rev-vdW-DF2_zero_point_change_to_the_top_eV": 0.0, "rev-vdW-DF2_prefactor_over_the_top_at_300_°C_per_s": "4.0e+11", "log10_rate_constant_per_s": {"rev-vdW-DF2": [-5.4, -2.4, -0.4], "r²SCAN+rVV10": [-5.3, -2.3, -0.3], "optB88-vdW": [-5.4, -2.4, -0.4], "RPBE": [-11.5, -7.5, -4.7], "range": [6.2, 5.2, 4.4], "range_without_RPBE": [0.1, 0.1, 0.1]}}}, "in_rev-vdW-DF2": {"apart": {"CF3C(O)CC(CF3)O*": "O to 2 Al; C to 2 Al; C to 1 Al and 1 Cu; C to 1 Cu; O to 1 Al", "F*": "F to 1 Al", "CF2C(O)CC(CF3)O*": "O to 1 Al (×2); C to 1 Al and 1 Cu; C to 1 Al"}, "along_the_path": {"before": {"eV_against_the_top_on_the_structures_mesh": -0.22, "parting_C6–F8_Å": 1.36, "bonded": "O to 1 Al; C to 1 Cu; C to 1 Al and 1 Cu; C to 2 Al; O to 2 Al"}, "top": {"eV_against_the_top_on_the_structures_mesh": 0.0, "parting_C6–F8_Å": 1.61, "bonded": "O to 1 Al; C to 1 Cu; C to 1 Al and 1 Cu; C to 1 Al; O to 3 Al; F to 1 Al"}, "after": {"eV_against_the_top_on_the_structures_mesh": -1.07, "parting_C6–F8_Å": 3.16, "bonded": "O to 1 Al; C to 1 Al and 1 Cu; C to 1 Al; O to 3 Al; F to 1 Al"}}, "at_the_top": {"bonds_to_the_slab_Å": {"O1–Al(s)": [1.79], "C2–Cu(s)": [2.35], "C3–Al(s)": [1.97], "C3–Cu(s)": [2.21], "C4–Al(s)": [2.17], "O5–Al(s)": [1.95, 2.0, 2.07], "F8–Al(s)": [1.99]}, "own_bonds_Å": {"O1–C2": 1.35, "C2–C3": 1.38, "C3–C4": 1.49, "C4–O5": 1.53, "C4–C6": 1.49, "C6–F7": 1.31, "C6–F8": 1.61, "C6–F9": 1.33, "C2–C10": 1.52, "C10–F11": 1.35, "C10–F12": 1.37, "C10–F13": 1.35}, "bader_charge_e": -3.49, "bader_charges_e": {"O1": -1.31, "C2": 0.56, "C3": -0.66, "C4": -0.06, "O5": -1.47, "C6": 1.55, "F7": -0.62, "F8": -0.68, "F9": -0.65, "C10": 1.74, "F11": -0.63, "F12": -0.64, "F13": -0.61}, "work_function_eV": {"clean": 4.58, "with_it": 4.75}, "d_band_centre_of_the_bonded_atoms_when_clean_eV": -3.3, "largest_move_of_a_slab_atom_Å": 0.62, "wavenumbers_cm-1": "228i 42 60 75 80 86 123 153 170 195 214 261 278 299 348 374 404 411 438 472 504 530 567 621 635 652 668 695 747 785 873 1037 1069 1083 1134 1198 1223 1263 1514", "structure_Å": "O1 0.00 0.00 1.66; C2 0.31 -1.31 1.78; C3 1.36 -1.86 1.09; C4 1.90 -3.24 0.95; O5 2.85 -3.06 -0.23; C6 2.74 -3.73 2.08; F7 2.36 -3.36 3.28; F8 4.20 -3.06 1.94; F9 3.07 -5.02 2.10; C10 -0.49 -1.98 2.89; F11 -1.81 -1.70 2.80; F12 -0.36 -3.34 2.85; F13 -0.08 -1.57 4.11; Al(s) -0.15 0.75 0.03; Cu(s) -0.27 -1.98 -0.39; Al(s) 2.40 -1.12 -0.41; Al(s) 0.33 -4.42 0.04; Al(s) 3.23 -4.15 -1.81; Al(s) 4.84 -2.59 0.11"}}, "notes": ["Whatever has over nine atoms other than H is in a wider cell than the rest. Each energy is taken against its own cell's clean slab."], "run_times": ["a search for a fragment's poses with the learned potential PET-MAD (109 atoms): 1,170 s on 16 vCPUs (AMD EPYC).", "a search for a step's saddles with the learned potential PET-MAD (109 atoms): 845 s on 16 vCPUs (Intel Xeon).", "rev-vdW-DF2 search for a saddle and its ends in our DFT code, with the learned potential PET-MAD choosing the steps, 2 runs (109 atoms): 1,035 to 1,182 s each on 16 vCPUs (AMD EPYC, Intel Xeon).", "rev-vdW-DF2 relaxation of a slab in our DFT code (96 atoms): 142 s on 16 vCPUs (Intel Xeon).", "rev-vdW-DF2 single point on a slab in our DFT code, with a search for lower electronic states, 3 runs (96 to 109 atoms): 40 to 235 s each on 16 vCPUs (AMD EPYC, Intel Xeon).", "r²SCAN+rVV10 single point on a slab in our DFT code, with a search for lower electronic states, 2 runs (96 to 109 atoms): 136 to 487 s each on 16 vCPUs (Intel Xeon).", "optB88-vdW single point on a slab in our DFT code, with a search for lower electronic states, 2 runs (96 to 109 atoms): 31 to 54 s each on 16 vCPUs (AMD EPYC).", "RPBE single point on a slab in our DFT code, with a search for lower electronic states, 2 runs (96 to 109 atoms): 27 to 77 s each on 16 vCPUs (AMD EPYC, Intel Xeon).", "searches for saddles and their ends with a learned potential, and not DFT (109 atoms): 23 s on one shared H100.", "rev-vdW-DF2 force constants of an adsorbate by finite differences in our DFT code, 3 runs (109 atoms): 878 to 1,819 s each on 16 vCPUs (Intel Xeon)."]}